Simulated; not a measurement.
{"formula": "Al0.867Sc0.133N", "space_group": "P6_3mc", "property": "random alloy", "of": {"alloy": "Al1-xScxN", "x": 0.133}, "method": {"name": "r²SCAN on a special quasirandom cell of 120 atoms, at 0 K and without the entropy of mixing; the gap is HSE06's without spin–orbit coupling, self-consistent on one k-point, plus what a dense mesh adds in the end members, and with degenerate band edges averaged", "program": "The DFT code, and icet 4.0 for the arrangement", "known_error": "In our tests on 14 alloys of tetrahedral semiconductors, the gap (with spin–orbit coupling, where that was calculated) was on average 0.2 eV narrower than the measured one (mostly at low temperature)."}, "notes": ["The distances are means over each shared site's 4 nearest atoms.", "The formation energy is relative to fcc Al, hcp Sc (ferromagnetic in r²SCAN, unlike the real metal; the moments lower it by about 40 meV per atom) and N₂ molecules.", "Our list of phases has no other structure of this formula, so none was compared."], "caution": "Some of these results are doubtful; see the notes after them.", "structure": {"cell": {"a": 3.167, "c": 5.005}, "sites": [[{"Al": 0.867, "Sc": 0.133}, "2b", "1/3", "2/3", 0], ["N", "2b", "1/3", "2/3", 0.3853]], "relaxed_in": "r²SCAN", "starting_structure": "one between the relaxed AlN and ScN, both begun in the structure of AlN, which is a measured one from the Crystallography Open Database"}, "values": {"band_gap_eV": 5.32, "band_gap_with_spin_orbit_eV": 5.32, "gap_type": null, "bowing_at_this_x_eV": null, "end_members_gaps_in_this_structure_eV": {"AlN": 5.6}, "mixing_energy_meV_per_atom": 58.5, "interaction_parameter_eV_per_shared_site": 1.012, "formation_energy_eV_per_atom": -1.629, "density_g_per_cm3": 3.31, "volume_Å3_per_atom": 10.87, "volume_above_vegards_law_percent": 0.6, "mean_nearest_neighbour_distances_Å": {"Al–N": 1.9, "Sc–N": 2.06}}, "ground_state": {"method": "r²SCAN", "program": "dft", "energy_above_hull_meV_per_atom": 75}, "notes_on_the_results": {"notes": ["The conduction bottom has only 21% of its weight at Γ, unlike an end member's, so the gap counts as neither direct nor indirect. It may be narrower in a larger cell.", "The bowing has no value, since the end members' structures differ too much. Taken as they stand, the gaps would give 0.07 eV.", "That figure is of the gap at Γ, which is 5.60 eV in AlN and 3.54 in ScN.", "In the form that it relaxes to, ScN has a gap of 1.48 eV.", "ScN relaxes far from this structure, into space group P6_3/mmc, and the mixing energy and Vegard's law are taken from that form.", "Among measured and predicted phases the hull is of AlN (P6_3mc) and ScN (Fm-3m), and lies 17 meV per atom below those end members.", "The structure is the supercell's average, in AlN's symmetry, and the atoms lie up to 0.23 Å from its sites. A learned potential took the relaxation's first steps, and DFT finished it."]}, "run_times": {"this_property": ["r²SCAN single point, 9 runs (4 atoms): from 4 s (320 k-points, spin-polarised) to 11 s (144 k-points, spin-polarised) on 4 vCPUs (Intel Xeon), summing to 63 s.", "r²SCAN relaxation, 6 runs (4 atoms): from 5 s (320 k-points, 5 steps) to 11 s (448 k-points, 4 steps) on 4 vCPUs (Intel Xeon), summing to 49 s.", "r²SCAN relaxation (120 atoms, 2×2×2 k-mesh, 4 steps): 42 s on 16 vCPUs (AMD EPYC).", "r²SCAN single point with band energies, 6 runs (4 atoms): from 3 s (30 k-points, bands at 2 k-points) to 10 s (567 k-points, bands at 202 k-points) on 4 vCPUs (Intel Xeon), summing to 37 s.", "r²SCAN single point with band energies (120 atoms, 1 k-point, bands at 2 k-points): 12 s on 16 vCPUs (AMD EPYC).", "The learned potential PET-MAD, first guess at the structure, which DFT may not use (4 atoms): 15 s on 4 vCPUs (AMD EPYC).", "The learned potential PET-MAD, relaxations of the shaken end members, with the choice of their supercell (120 atoms): 85 s on 4 vCPUs (AMD EPYC).", "HSE06 single point with band energies, 4 runs (4 atoms, bands at 2 k-points): from 4 s (144 k-points) to 8 s (384 k-points) on 16 vCPUs (Intel Xeon), summing to 24 s.", "icet and the learned potential PET-MAD, search for a special quasirandom structure, and its relaxation to start DFT from (120 atoms): 50 s on 4 vCPUs (Intel Xeon).", "r²SCAN+SOC single point with band energies, 2 runs (4 atoms, 30 k-points, bands at 2 k-points): 4 to 6 s each on 4 vCPUs (Intel Xeon).", "HSE06 single point with unfolded bands (120 atoms, 1 k-point, bands at 2 k-points): 3.9 min on 16 vCPUs (AMD EPYC).", "Together these used 1.7 vCPU-hours.", "Its runs, timed or not, include those on its pure end members."]}}